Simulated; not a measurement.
{"formula": "Ti4PdN2", "space_group": "Cmcm", "property": "Bader charges", "method": {"name": "r²SCAN, with Bader's analysis of the density", "program": "our DFT code", "known_error": "In our tests on over 100 crystals, our DFT code's and VASP's mean charges of an element differed by 0.01 e in the median, and by about 0.3 e at most, in perchlorates, where our DFT code's match a calculation with all the electrons."}, "notes": ["Sites are numbered by element in the order of the structure's list, and are given only where an element's atoms differ by 0.05 e or more.", "A Bader charge is not an oxidation state: in a salt it's usually smaller, and in an alloy it also counts how the atoms share the space.", "Our own script averages the atoms' charges, and gives any maximum of the density on a bond between two like atoms of a non-metal or metalloid to those atoms.", "Electrons between the atoms, as in an electride, count as an atom's unless the density has a maximum there."], "values": {"mean_charges_e": {"Ti": 1.43, "Pd": -1.91, "N": -1.9}, "charges_of_unlike_sites_e": {"Ti1": 1.61, "Ti2": 1.1, "Ti3": 1.5}, "mean_basin_volumes_Å3": {"Ti": 10.0, "Pd": 23.3, "N": 12.0}}, "structure": {"cell": {"a": 3.061, "b": 10.396, "c": 10.955}, "sites": [["Ti", "4a", 0, 0, 0], ["Ti", "4c", 0, 0.4149, 0.25], ["Ti", "8f", 0, 0.2589, 0.604], ["Pd", "4c", 0, 0.1089, 0.25], ["N", "8f", 0, 0.3664, 0.0594]], "relaxed_in": "r²SCAN", "starting_structure": "a calculated one from the Alexandria database"}, "ground_state": {"method": "r²SCAN", "program": "our DFT code", "energy_above_hull_meV_per_atom": 38, "magnetic_order": "none"}, "run_times": {"this_property": ["Our DFT code, r²SCAN single point with Bader charges (14 atoms, 576 k-points): 14 s on 16 vCPUs (AMD EPYC)."]}}